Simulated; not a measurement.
{"formula": "LiCrHfSe4", "space_group": "P2/m", "property": "magnetocrystalline anisotropy and orbital moments", "method": {"name": "r²SCAN with spin–orbit coupling, in the projected form, by second variation", "program": "dft", "known_error": "On insulators with first-row d³ or high-spin d⁵ ions in our tests, it missed the measured anisotropy by up to 0.35 meV per magnetic atom. On eight of those in the DFT code, second variation missed by up to 0.13 meV, which was half of that crystal's measured value, and gave the wrong sign for one with a tiny anisotropy. r²SCAN has no unique form for spins that can tilt. On 60 random magnets with small cells, in the DFT code but with older PAW data and coarser k-meshes, the spin–orbit part in its multicollinear form, which we trust less, differed from the projected form's by a median of 21%, and had the other sign for 6. In the projected form, second variation came within 10% of self-consistent runs for 56 of the 58 of those that had both."}, "notes": ["With so heavy an element, second variation can be a third off a self-consistent result.", "The anisotropy is for 0 K, and includes the dipolar energy. We haven't tested the orbital moments against measurements.", "An element's sites are numbered as they come in the structure.", "The remaining notes are on the crystal's structure and ground state.", "With spin–orbit coupling a gap in r²SCAN is usually too narrow, so it needn't be nearer the real one than the gap without.", "r²SCAN can choose the wrong magnetic order, or give one to a crystal that really has none."], "caution": "Some of these results are doubtful; see the notes after them.", "values": {"anisotropy_constant_MJ_per_m3": 0.024, "anisotropy_energy_meV_per_magnetic_atom": 0.024, "easy_axis": "[0.96 0 1]", "hard_axis": "[1 0 −0.94]", "direction_is_clear_of_the_known_error": false, "orbital_moments_μB": {"spins along [0.96 0 1]": {"Cr": 0.009, "Se2": 0.002}, "spins along b": {"Cr": 0.007, "Se2": 0.002}}}, "structure": {"cell": {"a": 6.419, "b": 3.734, "c": 6.477, "beta": 89.95}, "sites": [["Li", "1a", 0, 0, 0], ["Cr", "1c", 0, 0, 0.5], ["Hf", "1h", 0.5, 0.5, 0.5], ["Se", "2m", 0.3262, 0, 0.2649], ["Se", "2n", 0.1551, 0.5, 0.7277]], "relaxed_in": "r²SCAN", "starting_structure": "a calculated one, made by putting other elements into a structure from the Materials Project or the Crystallography Open Database and relaxing it with the learned potential PET-OMat"}, "ground_state": {"method": "r²SCAN", "program": "dft", "energy_above_hull_meV_per_atom": 5, "magnetic_order": "antiferromagnetic"}, "notes_on_the_results": {"notes": ["In the calculated order, spins are parallel out to 3.73 Å, and opposed in all of the Cr–Cr pairs at 6.42 Å and in all at 6.48 Å. The real crystal's pattern can be another.", "Spin–orbit coupling is added to the collinear state by second variation. In r²SCAN the spin moments within atomic spheres are Cr ±2.91, Se2 ±0.06 μB. Without spin–orbit coupling, and on a rough k-mesh, the gap is about 1.1 eV.", "The easiest direction comes out as [0.96 0 1]. Spins along b cost 0.0237 meV per magnetic atom more, and along [1 0 −0.94], the hardest, 0.1681. The barrier between the first two is K = 0.0245 MJ/m³, to within about 0.0010 from the k-points and their smearing. K is less than semilocal functionals usually miss by in an insulator, so which direction is easier isn't settled.", "In meV per magnetic atom, the energy along b less that along [0.96 0 1] is made of +0.058 from spin–orbit coupling in second variation and −0.034 from the dipolar fields between the atoms (without a sample's shape). Half the change in each element's spin–orbit energy is Li +0.000, Cr +0.015, Hf +0.020, Se +0.024. That splits what two elements cause together equally between them, and would add up to the first part if second order were exact.", "Orbital moments are means over a site's atoms, projected on orthogonalised (Löwdin) atomic orbitals, in second variation, and positive where parallel to the atom's spin.", "The dipolar part is summed over the spin density of the run without spin–orbit coupling. It leaves out each atom's field on itself, taking an atom to be all the points that lie nearest to it. With touching spheres as the atoms, it would be −0.033 meV per magnetic atom, in place of −0.034.", "In its projected form, r²SCAN sees the spin density only along the direction that is being tested, so a tilt of the spins away from that direction has no exchange field.", "The finest k-mesh has 288 points, with a smearing of 0.05 eV. The directions are compared by their free energies at that smearing. The PAW data and the cutoff, of 528 eV, are the defaults of the DFT code.", "The remaining notes are on the crystal's structure and ground state.", "Without a U, the gap in r²SCAN of a compound with moments on an open d shell can be several times too narrow."]}, "run_times": {"this_property": ["r²SCAN single point (14 atoms, 36 k-points, spin-polarised): 21 s on 4 vCPUs (Intel Xeon).", "NumPy and SciPy, dipolar sum over the spin density: 12 s on 4 vCPUs (Intel Xeon).", "r²SCAN single point with force-theorem magnetic anisotropy, continued from the converged state, 2 runs (14 atoms, 36 k-points, spin-polarised): 53 s and 3.0 min (288-point k-mesh for the non-self-consistent bands) on 4 vCPUs (Intel Xeon).", "Together these used 18 vCPU-minutes."]}}